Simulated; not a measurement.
{"formula": "BaRh2P2", "space_group": "I4/mmm", "property": "relaxed structure and formation energy", "method": {"name": "r²SCAN", "program": "dft", "known_error": "On compounds other than oxides and halides in our tests, it missed measured formation enthalpies by 0.06 eV per atom and volumes by 1.6% on average. Its competing phases and elements may have used any of our builds. Put on one zero, their energies agreed within 0.13 meV per atom in nine of ten, but about one magnetic run in fifty ended in another state."}, "notes": ["A learned potential took the relaxation's first steps, and DFT finished it. No distortion of lower symmetry was looked for, except any that an order of spins or orbitals brings, so the crystal may be unstable against one.", "The hull is built from a list of measured and predicted phases of these elements, in the same method. Most of those were relaxed by a learned potential and then loosely by DFT, which in a few left the potential's cell as it was.", "In our tests the cohesive energies of 22 transition metals missed by 0.4 eV per atom on average, and a compound carries its elements' errors in proportion.", "The states at the Fermi level are averaged over about 0.1 eV.", "The formation energy is relative to bcc Ba, fcc Rh and black P (measured enthalpies usually start from red P or else from white P, which lies higher)."], "values": {"formation_energy_eV_per_atom": -1.1, "energy_above_hull_meV_per_atom": 0, "cohesive_energy_eV_per_atom": 5.04, "band_gap_eV": 0.0, "states_at_fermi_level_per_eV_per_atom": 0.66, "unenhanced_sommerfeld_coefficient_mJ_per_K2_per_mol_of_atoms": 1.55, "density_g_per_cm3": 6.78, "volume_Å3_per_atom": 19.84, "magnetic_order": "none", "dimensions_of_bonding": 3, "is_polar": false, "nearest_neighbours_Å": {"Rh–P": 2.34, "Ba–P": 3.39}, "neighbours": {"Ba": "8 P at 3.39 Å [BaP₈ cube]", "Rh": "4 P at 2.34 Å and 4 Rh at 2.79 Å [RhP₄ tetrahedron, angles 107 to 114°]", "P": "4 Rh at 2.34 Å and 4 Ba at 3.39 Å"}, "shortest_distances_of_other_pairs_Å": {"Ba–Rh": 3.75, "Ba–Ba": 3.94}, "lowest_mixture_of_other_formulas": [{"formula": "Rh2P", "space_group": "Fm-3m", "share_of_atoms": 0.48, "formation_energy_eV_per_atom": -0.844, "structure_is_from": "the Materials Project"}, {"formula": "Ba3P4", "space_group": "Fdd2", "share_of_atoms": 0.28, "formation_energy_eV_per_atom": -1.173, "structure_is_from": "the Materials Project"}, {"formula": "BaRhP", "space_group": "P2_13", "share_of_atoms": 0.24, "formation_energy_eV_per_atom": -1.132, "structure_is_by_analogy": true}], "energy_above_that_mixture_meV_per_atom": -95}, "measured": ["The measured Debye temperature is 268 K, from the low-temperature heat capacity, on a polycrystal (Hirai et al., arXiv:1803.07235, 2018).", "The measured superconducting critical temperature is 1 K, by resistivity and heat capacity, on single crystals (Berry et al., arXiv:0902.4476, 2009).", "The measured Sommerfeld coefficient is 9.2 mJ/K² per mole of formula units, from 0.5 to 1.0 K, by heat capacity, on single crystals (Berry et al., arXiv:0902.4476, 2009).", "Measured: Sommerfeld coefficient 1.84 mJ/(K² mol of atoms) (from 0.5 to 1.0 K, by heat capacity, on single crystals)."], "structure": {"cell": {"a": 3.941, "c": 12.772}, "sites": [["Ba", "2a", 0, 0, 0], ["Rh", "4d", 0, 0.5, 0.25], ["P", "4e", 0, 0, 0.3495]], "relaxed_in": "r²SCAN", "before_relaxation": {"source": "a calculated one from the Materials Project", "space_group": "I4/mmm", "cell": {"a": 3.95, "c": 12.791}, "sites": [["Ba", "2a", 0, 0, 0], ["Rh", "4d", 0, 0.5, 0.25], ["P", "4e", 0, 0, 0.3491]]}}, "notes_on_the_results": {"notes": ["Through its 8 P, Ba shares faces with 4 Ba, edges with 4 Ba and 8 Rh, and corners with 16 Rh. Through its 4 P, Rh shares edges with 4 Ba and 4 Rh, and corners with 8 Ba and 4 Rh (Rh–P–Rh 114°).", "Another structure of this formula, one from OQMD in space group C2/c, lies 12 meV per atom above the crystal.", "The relaxed crystal is itself among the listed phases, one from the Materials Project, and the Materials Project or the COD lists a sample in its space group.", "No lower state came from starting with parallel or opposed spins."]}, "run_times": {"relaxation_and_ground_state": ["r²SCAN single point, 12 runs: from 4 s (5 atoms, 392 k-points, light settings) to 16 s (10 atoms, 200 k-points, spin-polarised, light settings) on 4 vCPUs, summing to 98 s.", "r²SCAN single point (10 atoms, 288 k-points, spin-polarised, light settings): 7 s on 16 vCPUs (AMD EPYC).", "r²SCAN relaxation (5 atoms, 400 k-points, 4 steps): 3 s on one H100 GPU.", "r²SCAN relaxation (5 atoms, 972 k-points, 4 steps): 9 s on 4 vCPUs (AMD EPYC 9R45).", "r²SCAN single point with band energies (5 atoms, 512 k-points, bands at 210 k-points): 8 s on 4 vCPUs (AMD EPYC 9R45).", "Together these used 9.5 vCPU-minutes and 3 s of an H100."]}}